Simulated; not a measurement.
{"formula": "Ba2Au7Ga", "space_group": "P-4m2", "property": "electric field gradients and quadrupole couplings", "method": {"name": "r²SCAN", "program": "dft", "known_error": "These runs use's own PAW data, which differ from the ground state's."}, "notes": ["The gradients are for atoms at rest. Vzz is the tensor's principal value of largest size. A coupling is the size of eQVzz/h, for the isotope's tabulated quadrupole moment Q (Stone, IAEA, INDC(NDS)-0833, 2021). A site's number counts its element's sites in the structure's order.", "Spin–orbit coupling is left out, which can move the gradients at and beside Au. In our tests it moved some heavy elements' by next to nothing, and Bi's in Bi₂Se₃ by over half."], "caution": "Some of these results are doubtful; see the notes after them.", "values": {"sites": {"Ba": {"Vzz_1e21_V_per_m2": -2.13, "asymmetry": 0.5, "isotope": "137Ba", "quadrupole_coupling_size_MHz": 12.1, "highest_NQR_line_MHz": 6.32}, "Au1": {"Vzz_1e21_V_per_m2": 9.37, "asymmetry": 0.0, "Vzz_axis": "along c", "isotope": "197Au", "quadrupole_coupling_size_MHz": 124, "highest_NQR_line_MHz": 61.9}, "Au2": {"Vzz_1e21_V_per_m2": 11.5, "asymmetry": 0.0, "Vzz_axis": "along c", "isotope": "197Au", "quadrupole_coupling_size_MHz": 153, "highest_NQR_line_MHz": 76.3}, "Au3": {"Vzz_1e21_V_per_m2": 12.6, "asymmetry": 0.0, "Vzz_axis": "along c", "isotope": "197Au", "quadrupole_coupling_size_MHz": 167, "highest_NQR_line_MHz": 83.4}, "Au4": {"Vzz_1e21_V_per_m2": -11.7, "asymmetry": 0.46, "Vzz_axis": "along c (towards a neighbouring Au)", "isotope": "197Au", "quadrupole_coupling_size_MHz": 155, "highest_NQR_line_MHz": 80.2}, "Au5": {"Vzz_1e21_V_per_m2": -16.4, "asymmetry": 0.16, "Vzz_axis": "along c (towards a neighbouring Au)", "isotope": "197Au", "quadrupole_coupling_size_MHz": 216, "highest_NQR_line_MHz": 109}, "Ga": {"Vzz_1e21_V_per_m2": -2.82, "asymmetry": 0.0, "isotope": "69Ga", "quadrupole_coupling_size_MHz": 11.7, "highest_NQR_line_MHz": 5.83}}}, "structure": {"cell": {"a": 4.687, "c": 11.063}, "sites": [["Ba", "2g", 0, 0.5, 0.2428], ["Au", "1a", 0, 0, 0], ["Au", "1b", 0.5, 0.5, 0], ["Au", "1c", 0.5, 0.5, 0.5], ["Au", "2g", 0, 0.5, 0.6195], ["Au", "2g", 0, 0.5, 0.8622], ["Ga", "1d", 0, 0, 0.5]], "relaxed_in": "r²SCAN", "starting_structure": "a calculated one from the Alexandria database"}, "ground_state": {"method": "r²SCAN", "program": "dft", "energy_above_hull_meV_per_atom": 68, "magnetic_order": "none"}, "notes_on_the_results": {"notes": ["By Löwdin's projections in the DFT code, Au3's d orbitals hold 9.74 electrons, and dxy + dx²−y² − (dxz + dyz)/2 − dz² is −0.02, with z along the axis of Vzz; Au4's d orbitals hold 9.67 electrons, and dxy + dx²−y² − (dxz + dyz)/2 − dz² is −0.02, with z along the axis of Vzz; Au5's d orbitals hold 9.75 electrons, and dxy + dx²−y² − (dxz + dyz)/2 − dz² is 0.00, with z along the axis of Vzz. These counts move charge from anions to cations, so they compare only between sites with like neighbours, and to about 0.03 electron. A positive imbalance makes Vzz more positive, but uneven p orbitals, which aren't counted, often outweigh it.", "The gradient at Au1, Au2, Au3, Au4 and Au5 is less sure than the known error says. Those of linear gold(I) were 11 to 38% too small, and those of square-planar gold(III) up to 1.9 mm/s off, most of all where the measured one is near zero.", "At Ba and Ga, a coarser mesh of k-points may change the gradient by up to a quarter, or by 0.04 × 10²¹ V/m² where it is small."]}, "run_times": {"this_property": ["r²SCAN single point with electric field gradients (10 atoms, 1,620 k-points): 2.8 min on 4 vCPUs (Intel Xeon).", "r²SCAN single point with electric field gradients on a coarser k-mesh as a check (10 atoms, 768 k-points): 48 s on 4 vCPUs (Intel Xeon).", "r²SCAN single point (10 atoms, 384 k-points): 70 s on 4 vCPUs (Intel Xeon).", "Together these used 19 vCPU-minutes."]}}